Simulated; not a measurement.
{"formula": "CoSO4", "space_group": "Cmcm", "property": "dielectric response", "method": {"name": "r²SCAN+U (U = 2.3 eV on Co) finite displacements for the vibrations and the Born charges, by forces and Berry phases, and HSE06 perturbation theory for the electronic permittivity, at 0 K, in its magnetic order", "program": "dft", "known_error": "In our tests of this method on magnetic insulators in which HSE06 gave a value, most of them with a U, the electronic permittivity was typically 5% from the measured one (12 crystals, whose mean errors reached 10%), and the static one typically 7% (15, many measured at room temperature, whose mean errors reached 21%)."}, "notes": ["Perturbation theory here doesn't take r²SCAN with spin, so the electronic permittivity is HSE06's, on the same structure.", "The indices and the reflectance, at normal incidence, hold well below the gap and above the vibrations, and the polarisability is by Clausius and Mossotti's relation. A single permittivity is a mean over directions, and the single index and the reflectance follow from the mean electronic permittivity. The principal indices are listed lowest first, and the birefringence is their spread.", "Tensors have x along a and y in the plane of a and b, and a Born tensor is that of the atom at its site's listed position, with a row for each direction of the field. An element's sites are numbered in the structure's order.", "The listed frequencies are harmonic, at Γ and transverse, with each degenerate set given once. Stability away from Γ wasn't calculated.", "The remaining notes are on the crystal's structure and ground state.", "In our tests on oxides, the gap in r²SCAN with a U missed measured ones by 0.5 eV on average, and was about as often too wide as too narrow.", "r²SCAN+U can choose the wrong magnetic order, or give one to a crystal that really has none."], "values": {"static_permittivity": 7.31, "electronic_permittivity": 2.91, "ionic_permittivity": 4.39, "refractive_index": 1.71, "principal_refractive_indices": [1.691, 1.71, 1.719], "birefringence": 0.027, "reflectance_below_the_gap": 0.068, "electronic_polarisability_Å3_per_formula_unit": 6.23, "static_permittivity_tensor": [[10.5, 0, 0], [0, 5.95, 0], [0, 0, 5.43]], "electronic_permittivity_tensor": [[2.92, 0, 0], [0, 2.95, 0], [0, 0, 2.86]], "born_charges_e": [{"site": "Co", "mean": 2.46, "tensor": [[2.4, 0, 0], [0, 2.63, -0.31], [0, 0.42, 2.34]]}, {"site": "S", "mean": 3.98, "tensor": [[4.33, 0, 0], [0, 3.98, 0], [0, 0, 3.62]]}, {"site": "O1", "mean": -1.52, "tensor": [[-0.98, 0, 0], [0, -1.89, -0.78], [0, -0.79, -1.7]]}, {"site": "O2", "mean": -1.7, "tensor": [[-2.39, -0.87, 0], [-0.9, -1.42, 0], [0, 0, -1.28]]}], "infrared_active_frequencies_cm-1": [132, 154, 206, 213, 245, 302, 348, 476, 587, 594, 670, 977, 1002, 1110, 1160], "permittivity_that_each_adds": [1.07, 0.07, 1.12, 0.34, 0.33, 0.33, 0.22, 0.05, 0.03, 0.06, 0.08, 0.04, 0.32, 0.19, 0.15], "other_optical_frequencies_cm-1": [99, 125, 159, 198, 221, 229, 266, 339, 449, 481, 485, 595, 596, 681, 945, 983, 1100, 1233], "highest_polar_longitudinal_frequency_cm-1": 1254}, "structure": {"cell": {"a": 5.19, "b": 7.905, "c": 6.536}, "sites": [["Co", "4a", 0, 0, 0], ["S", "4c", 0, 0.3508, 0.25], ["O", "8f", 0, 0.2503, 0.0624], ["O", "8g", 0.2348, 0.4616, 0.25]], "relaxed_in": "r²SCAN+U (U = 2.3 eV on Co)", "starting_structure": "a calculated one from the Materials Project"}, "ground_state": {"method": "r²SCAN+U", "program": "dft", "energy_above_hull_meV_per_atom": 0, "magnetic_order": "antiferromagnetic"}, "notes_on_the_results": {"notes": ["Of the 4.39 that the ions add to the mean permittivity, 1.12 comes from the vibration at 206 cm⁻¹ (kinetic energy 59% O and 38% Co) and 1.07 from that at 132 cm⁻¹ (76% O and 22% Co). The polar vibrations' mean frequency, weighted by what each adds and taken over inverse squares, is 199 cm⁻¹.", "The lowest optical vibration's kinetic energy is 91% O, and the highest one's 56% O and 44% S.", "The structure's symmetry forbids piezoelectricity.", "For comparison, the crystal was relaxed again and calculated wholly in PBEsol, with a U of 3.32 eV on Co. Its volume there is 0.6% smaller. That gives a mean electronic permittivity of 3.38 and a static one of 8.15, with the lowest vibration at 122 cm⁻¹. That relaxation, and any run in PBEsol with phonons or Berry phases, count in this record's times, but not in its values."]}, "run_times": {"this_property": ["r²SCAN+U finite-difference Γ-point phonons with their ground state (24 atoms, 36 k-points, spin-polarised): 19 min on 16 vCPUs (AMD EPYC).", "r²SCAN+U single point with Berry-phase polarisation, 3 runs (24 atoms, 60 k-points, spin-polarised): 89 s to 3.0 min each on 4 vCPUs (AMD EPYC), summing to 7.5 min.", "r²SCAN+U single point with Berry-phase polarisation, 11 runs (24 atoms, 60 k-points, spin-polarised): 66 s to 3.2 min each on 16 vCPUs, summing to 23 min.", "HSE06 single point (24 atoms, 12 k-points, spin-polarised): 85 s on 16 vCPUs (AMD EPYC).", "HSE06 DFPT permittivity and Born charges with their ground state (24 atoms, 12 k-points, spin-polarised): 11 min on 16 vCPUs (AMD EPYC).", "PBEsol+U single point, 4 runs (24 atoms, spin-polarised): from 7 s (24 k-points, light settings) to 11 s (36 k-points) on 4 vCPUs (AMD EPYC), summing to 37 s.", "PBEsol+U single point (24 atoms, 144 k-points, spin-polarised): 11 s on 16 vCPUs (AMD EPYC).", "PBEsol+U search for the lowest filling of the orbitals, 2 runs (24 atoms, 12 k-points, spin-polarised, light settings): 6 to 39 s each on 4 vCPUs (AMD EPYC).", "PBEsol+U relaxation (24 atoms, 36 k-points, spin-polarised, 6 steps): 19 s on 16 vCPUs (AMD EPYC).", "PBEsol+U single point with band energies, 2 runs (24 atoms, 144 k-points, spin-polarised): 15 s (bands at 26 k-points) and 19 s (bands at 72 k-points) on 16 vCPUs (AMD EPYC).", "PBEsol+U DFPT Γ-point phonons, permittivity and Born charges with their ground state (24 atoms, 60 k-points, spin-polarised): 29 min on 16 vCPUs (AMD EPYC).", "Together these used 23 vCPU-hours."]}}